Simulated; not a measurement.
{"formula": "Mg5Pd2Zn5", "space_group": "Immm", "property": "plasma frequency and Fermi velocity", "method": {"name": "r²SCAN", "program": "The DFT code and BoltzTraP2 26.3.1", "known_error": "In our tests on 28 metals, its plasma frequencies missed the measured ones by 13% in the median and were mostly too high, most of all in the magnets Fe and FeSn, at 1.7 and 2.6 times the measured."}, "notes": ["BoltzTraP2 interpolated the bands from 2031 irreducible k-points. The sums over the Fermi surface are at 300 K, without spin–orbit coupling. The plasma frequency is Drude's, unscreened. All electrons are taken to have one mean free path λ, which isn't calculated. Correlations that make electrons heavier are left out."], "caution": "The crystal's structure or ground state is in some doubt; see the notes after the results.", "values": {"plasma_frequency_eV": 5.87, "rms_fermi_velocity_1e5_m_per_s": 9.31, "resistivity_times_mean_free_path_1e-16_ohm_m2": 14.0, "lowest_plasma_frequency_eV": 5.25, "highest_plasma_frequency_eV": 6.73, "resistivity_times_mean_free_path_along_best_axis_1e-16_ohm_m2": 11.0, "resistivity_times_mean_free_path_along_worst_axis_1e-16_ohm_m2": 16.4}, "structure": {"cell": {"a": 4.343, "b": 8.643, "c": 11.039}, "sites": [["Mg", "2a", 0, 0, 0], ["Mg", "8l", 0, 0.3058, 0.1499], ["Pd", "4j", 0.5, 0, 0.154], ["Zn", "2c", 0.5, 0.5, 0], ["Zn", "4h", 0, 0.28, 0.5], ["Zn", "4i", 0, 0, 0.2705]], "relaxed_in": "r²SCAN", "starting_structure": "a calculated one from the Alexandria database"}, "ground_state": {"method": "r²SCAN", "program": "dft", "energy_above_hull_meV_per_atom": 83, "magnetic_order": "none"}, "notes_on_the_results": {"notes": ["The plasma frequency is 6.73 eV along a, 5.52 along c and 5.25 along b, with a root mean square of 5.87. On their own k-mesh, these sums have 0.26 states per eV and atom at the Fermi level.", "The resistivity times λ is 11.0 × 10⁻¹⁶ Ω m² along a, 16.0 along c and 16.4 along b, with a harmonic mean of 14.0.", "The remaining notes are on the crystal's structure and ground state.", "The crystal's relaxation moved far from the starting structure.", "The crystal's relaxation began in space group C2/m with 12 atoms in the primitive cell, and ended within 0.03 Å of the higher symmetry of space group Immm."]}, "run_times": {"this_property": ["r²SCAN single point with band energies, 8 runs (12 atoms, 240 k-points): from 11 s (bands at 320 k-points) to 39 s (bands at 1,015 k-points) on 16 vCPUs, summing to 2.9 min.", "BoltzTraP2, band interpolation and Boltzmann transport, 4 runs (12 atoms): from 10 s (5 bands, 119 irreducible k-points) to 22 s (6 bands, 2,031 irreducible k-points) on 4 vCPUs (Intel Xeon), summing to 55 s.", "Together these used 51 vCPU-minutes."]}}